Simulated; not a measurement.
{"formula": "B2S2O9", "space_group": "C2", "property": "dielectric response", "method": {"name": "r²SCAN perturbation theory for the field, and r²SCAN+rVV10 finite displacements for the vibrations, at 0 K", "program": "dft", "known_error": "In our tests against measurements, in r²SCAN, electronic permittivities of main-group and closed-shell compounds were typically 4% too high (65 crystals), and static ones under 20 were 4% off (85, mostly measured at room temperature)."}, "notes": ["The indices and the reflectance, at normal incidence, hold well below the gap and above the vibrations, and the polarisability is by Clausius and Mossotti's relation. A single permittivity is a mean over directions, and the single index and the reflectance follow from the mean electronic permittivity. The principal indices are listed lowest first, and the birefringence is their spread.", "Tensors have x along a and y in the plane of a and b, and a Born tensor is that of the atom at its site's listed position, with a row for each direction of the field. An element's sites are numbered in the structure's order.", "The listed frequencies are harmonic, at Γ and transverse, with each degenerate set given once. Stability away from Γ wasn't calculated.", "The static permittivity is for a cell that keeps its shape, so it leaves out any part from a piezoelectric strain.", "The remaining notes are on the crystal's structure and ground state.", "The gap in r²SCAN+rVV10 is typically 20 to 30% too narrow, by our tests."], "values": {"static_permittivity": 5.02, "electronic_permittivity": 2.59, "ionic_permittivity": 2.43, "refractive_index": 1.61, "principal_refractive_indices": [1.587, 1.617, 1.624], "birefringence": 0.037, "reflectance_below_the_gap": 0.055, "electronic_polarisability_Å3_per_formula_unit": 11.2, "static_permittivity_tensor": [[6.18, 0, -0.1], [0, 5.34, 0], [-0.1, 0, 3.53]], "electronic_permittivity_tensor": [[2.64, 0, -0.02], [0, 2.62, 0], [-0.02, 0, 2.52]], "born_charges_e": [{"site": "B", "mean": 2.76, "tensor": [[2.92, -0.34, -0.09], [0.36, 2.79, 0.55], [-0.09, -0.56, 2.58]]}, {"site": "S", "mean": 3.76, "tensor": [[3.96, 0.32, -0.05], [-0.34, 3.95, -0.46], [-0.01, 0.34, 3.35]]}, {"site": "O1", "mean": -1.63, "tensor": [[-1.11, 0, 0.16], [0, -1.19, 0], [0.22, 0, -2.58]]}, {"site": "O2", "mean": -1.55, "tensor": [[-1.49, 0.86, 0.36], [0.87, -2.14, -0.56], [0.2, -0.37, -1.03]]}, {"site": "O3", "mean": -1.57, "tensor": [[-1.4, -0.72, 0.36], [-0.79, -2.06, 0.63], [0.32, 0.51, -1.24]]}, {"site": "O4", "mean": -1.59, "tensor": [[-2.66, 0.12, -0.73], [0.1, -1.07, 0.09], [-0.58, 0.04, -1.04]]}, {"site": "O5", "mean": -1.0, "tensor": [[-0.78, -0.02, 0.08], [0.04, -0.88, -0.12], [0.05, -0.27, -1.32]]}], "infrared_active_frequencies_cm-1": [101, 105, 164, 202, 214, 252, 281, 299, 325, 372, 465, 466, 519, 520, 549, 556, 609, 615, 629, 650, 657, 674, 767, 773, 835, 851, 980, 985, 998, 1022, 1024, 1040, 1210, 1287, 1413, 1447], "permittivity_that_each_adds": [0.0, 0.02, 0.0, 0.02, 0.0, 0.04, 0.0, 0.0, 0.08, 0.02, 0.02, 0.0, 0.01, 0.02, 0.0, 0.55, 0.09, 0.0, 0.21, 0.07, 0.02, 0.04, 0.34, 0.0, 0.03, 0.38, 0.01, 0.04, 0.12, 0.03, 0.01, 0.04, 0.01, 0.16, 0.01, 0.01], "other_optical_frequencies_cm-1": [], "highest_polar_longitudinal_frequency_cm-1": 1456}, "structure": {"cell": {"a": 7.769, "b": 4.151, "c": 8.459, "beta": 95.16}, "sites": [["B", "4c", 0.0019, 0, 0.8536], ["S", "4c", 0.1679, 0.4986, 0.7291], ["O", "2a", 0, 0.8552, 0], ["O", "4c", 0.0361, 0.7659, 0.7253], ["O", "4c", 0.1321, 0.2671, 0.8615], ["O", "4c", 0.166, 0.1614, 0.208], ["O", "4c", 0.1685, 0.3501, 0.5798]], "relaxed_in": "r²SCAN+rVV10", "starting_structure": "a calculated one from the Materials Project"}, "ground_state": {"method": "r²SCAN+rVV10", "program": "dft", "energy_above_hull_meV_per_atom": 0, "magnetic_order": "none"}, "notes_on_the_results": {"notes": ["Light that passes straight through the layers has indices of 1.617 and 1.623, which differ by 0.006.", "Of the 2.43 that the ions add to the mean permittivity, 0.55 comes from the vibration at 556 cm⁻¹ (kinetic energy 58% O, 25% S and 18% B), 0.38 from that at 851 cm⁻¹ (55% O and 43% B) and 0.34 from that at 767 cm⁻¹ (48% O and 48% B). The polar vibrations' mean frequency, weighted by what each adds and taken over inverse squares, is 647 cm⁻¹. That leaves out those under 325 cm⁻¹, which together add only 0.09.", "The lowest optical vibration's kinetic energy is 64% O and 29% S, and the highest one's 57% O and 42% S."]}, "run_times": {"this_property": ["r²SCAN+rVV10 finite-difference Γ-point phonons with their ground state (13 atoms, 72 k-points): 4.7 min on 16 vCPUs (AMD EPYC).", "r²SCAN DFPT permittivity and Born charges with their ground state (13 atoms, 72 k-points): 33 s on 16 vCPUs (AMD EPYC).", "Together these used 84 vCPU-minutes."]}}